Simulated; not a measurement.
{"formula": "Ba5Ta4O15", "space_group": "P-3m1", "property": "phonon spectrum", "method": {"name": "harmonic phonons by finite displacements in r²SCAN", "program": "The DFT code for the forces and phonopy 4.13 for the interpolation, with our own scripts for the force constants and sums", "known_error": "In our tests of r²SCAN on insulators without moments, the highest optical frequency at Γ, without any longitudinal shift, was typically 1.3% from the measured one (91 crystals) and the entropy at 298 K 1.2% (62), with nine in ten within about 6 and 4%, but one soft polar mode was 30% too low."}, "notes": ["The force constants are from frozen waves at 4 distinct wavevectors, on a superlattice that is at least 11 Å across.", "The LO–TO splitting is from Born charges and ε∞ found by perturbation theory with r²SCAN.", "The optical frequencies at Γ are without the shift of the longitudinal modes.", "The sums over the modes are given whether or not the crystal survives to each temperature, and leave out anharmonicity and thermal expansion.", "An instability between the calculated wavevectors could be missed, as could a weak one to a uniform strain.", "The Debye temperature is that of a Debye spectrum with the same mean frequency, and can lie far from the usual one, which rests on the sound waves.", "The dispersion's lines are in the reciprocal axes of the conventional cell, and run from Γ up to the wave that doubles the primitive cell. A point with * is interpolated, which is least sure for the lowest branches, and can make a real mode imaginary. At ζ = 0 the longitudinal modes have their shift for that direction.", "The values leave out spin–orbit coupling.", "The remaining notes are on the crystal's structure and ground state.", "In a wide-gap oxide of Ti, V, Nb, Ta, Mo or W, the gap in r²SCAN is typically 0 to 15% below the measured edge of absorption, by our tests.", "With spin–orbit coupling a gap in r²SCAN is usually too narrow, so it needn't be nearer the real one than the gap without."], "structure": {"cell": {"a": 5.8, "c": 11.85}, "sites": [["Ba", "1a", 0, 0, 0], ["Ba", "2d", "1/3", "2/3", 0.2114], ["Ba", "2d", "1/3", "2/3", 0.5681], ["Ta", "2c", 0, 0, 0.3137], ["Ta", "2d", "1/3", "2/3", 0.8962], ["O", "3e", 0.5, 0, 0], ["O", "6i", 0.1633, 0.8367, 0.3859], ["O", "6i", 0.1689, 0.8311, 0.8093]], "relaxed_in": "r²SCAN", "starting_structure": "a measured one from the Crystallography Open Database"}, "values": {"has_imaginary_modes": false, "highest_frequency_cm-1": 867, "optical_frequencies_at_gamma_cm-1": [66, 66, 74, 74, 96, 96, 100, 104, 108, 108, 108, 108, 116, 120, 123, 132, 135, 135, 139, 139, 141, 141, 147, 147, 161, 161, 177, 183, 183, 196, 214, 234, 234, 239, 239, 246, 275, 275, 281, 281, 284, 308, 311, 311, 359, 359, 388, 388, 419, 421, 421, 425, 429, 437, 507, 507, 557, 557, 560, 560, 567, 687, 687, 694, 694, 764, 804, 861, 863], "highest_longitudinal_frequency_at_gamma_cm-1": 867, "frequencies_at_zone_boundary_cm-1": {"A": [32, 32, 42, 42, 57, 83, 84, 93, 93, 98, 98, 99, 109, 109, 116, 117, 118, 124, 135, 135, 138, 138, 142, 142, 151, 151, 155, 158, 158, 180, 183, 183, 194, 212, 227, 227, 246, 246, 247, 271, 271, 275, 275, 284, 330, 330, 345, 345, 391, 391, 409, 419, 421, 421, 428, 434, 438, 507, 507, 558, 558, 559, 559, 687, 687, 690, 694, 694, 767, 807, 862, 866], "M": [65, 71, 73, 74, 81, 87, 91, 92, 93, 97, 102, 103, 103, 107, 109, 115, 134, 135, 138, 140, 141, 149, 152, 155, 161, 163, 179, 188, 194, 194, 207, 215, 226, 238, 248, 262, 264, 267, 285, 286, 292, 294, 327, 334, 338, 343, 350, 351, 354, 370, 376, 400, 401, 406, 433, 441, 456, 468, 495, 495, 554, 563, 604, 607, 687, 694, 744, 771, 783, 793, 847, 850], "L": [66, 69, 71, 73, 84, 87, 89, 94, 95, 95, 99, 101, 103, 103, 120, 122, 124, 132, 137, 139, 146, 150, 156, 156, 158, 161, 176, 189, 190, 203, 207, 218, 221, 231, 250, 252, 267, 267, 283, 297, 298, 306, 318, 320, 332, 348, 348, 351, 365, 371, 376, 396, 402, 406, 436, 438, 457, 470, 491, 495, 553, 564, 601, 611, 687, 694, 744, 771, 781, 793, 848, 849]}, "dispersion_cm-1": {"(ζ, 0, 0)": {"ζ = 0": [0, 0, 0, 66, 73, 74, 74, 96, 97, 100, 104, 108, 108, 108, 108, 116, 120, 123, 132, 135, 138, 139, 141, 141, 147, 147, 151, 161, 161, 177, 183, 196, 214, 231, 234, 234, 239, 246, 275, 275, 280, 281, 285, 308, 311, 311, 359, 359, 388, 388, 401, 419, 421, 421, 425, 429, 437, 507, 523, 557, 557, 560, 567, 619, 687, 687, 694, 764, 771, 804, 861, 863], "ζ = 1/4*": [46, 47, 62, 68, 78, 86, 88, 91, 93, 98, 104, 108, 108, 116, 119, 120, 122, 126, 127, 136, 139, 141, 144, 153, 153, 164, 167, 170, 177, 182, 196, 202, 217, 231, 245, 250, 260, 262, 268, 276, 288, 291, 307, 308, 317, 328, 349, 353, 374, 379, 400, 409, 411, 414, 430, 437, 446, 495, 502, 513, 555, 561, 600, 613, 687, 694, 713, 769, 780, 798, 855, 857], "ζ = 1/2": [65, 71, 73, 74, 81, 87, 91, 92, 93, 97, 102, 103, 103, 107, 109, 115, 134, 135, 138, 140, 141, 149, 152, 155, 161, 163, 179, 188, 194, 194, 207, 215, 226, 238, 248, 262, 264, 267, 285, 286, 292, 294, 327, 334, 338, 343, 350, 351, 354, 370, 376, 400, 401, 406, 433, 441, 456, 468, 495, 495, 554, 563, 604, 607, 687, 694, 744, 771, 783, 793, 847, 850]}, "(ζ, ζ, 0)": {"ζ = 0": [0, 0, 0, 66, 73, 74, 74, 96, 97, 100, 104, 108, 108, 108, 108, 116, 120, 123, 132, 135, 138, 139, 141, 141, 147, 147, 151, 161, 161, 177, 183, 196, 214, 231, 234, 234, 239, 246, 275, 275, 280, 281, 285, 308, 311, 311, 359, 359, 388, 388, 401, 419, 421, 421, 425, 429, 437, 507, 523, 557, 557, 560, 567, 619, 687, 687, 694, 764, 771, 804, 861, 863], "ζ = 1/3*": [63, 72, 72, 88, 88, 90, 90, 91, 95, 95, 95, 103, 103, 107, 113, 118, 118, 118, 138, 142, 142, 164, 164, 166, 173, 174, 178, 178, 205, 205, 212, 225, 232, 232, 256, 256, 273, 277, 277, 289, 310, 310, 332, 333, 333, 337, 337, 344, 356, 356, 364, 400, 405, 405, 438, 438, 456, 477, 477, 491, 554, 554, 610, 613, 686, 686, 767, 767, 785, 785, 843, 849], "ζ = 1/2": [65, 71, 73, 74, 81, 87, 91, 92, 93, 97, 102, 103, 103, 107, 109, 115, 134, 135, 138, 140, 141, 149, 152, 155, 161, 163, 179, 188, 194, 194, 207, 215, 226, 238, 248, 262, 264, 267, 285, 286, 292, 294, 327, 334, 338, 343, 350, 351, 354, 370, 376, 400, 401, 406, 433, 441, 456, 468, 495, 495, 554, 563, 604, 607, 687, 694, 744, 771, 783, 793, 847, 850]}, "(0, 0, ζ)": {"ζ = 0": [0, 0, 0, 66, 66, 74, 74, 96, 97, 104, 108, 108, 108, 108, 116, 116, 122, 132, 132, 135, 135, 139, 139, 141, 141, 147, 147, 161, 161, 180, 183, 183, 196, 214, 234, 234, 239, 239, 246, 275, 275, 281, 281, 285, 311, 311, 359, 359, 388, 388, 408, 419, 421, 421, 429, 434, 437, 507, 507, 557, 557, 560, 560, 687, 687, 691, 694, 694, 764, 810, 861, 867], "ζ = 1/4*": [18, 18, 34, 54, 54, 84, 84, 89, 95, 104, 104, 106, 109, 109, 111, 117, 119, 123, 135, 135, 138, 138, 142, 142, 148, 148, 148, 160, 160, 180, 183, 183, 195, 213, 229, 229, 243, 243, 246, 275, 275, 276, 276, 284, 320, 320, 353, 353, 390, 390, 409, 419, 421, 421, 428, 434, 437, 507, 507, 557, 557, 559, 559, 687, 687, 691, 694, 694, 766, 808, 862, 867], "ζ = 1/2": [32, 32, 42, 42, 57, 83, 84, 93, 93, 98, 98, 99, 109, 109, 116, 117, 118, 124, 135, 135, 138, 138, 142, 142, 151, 151, 155, 158, 158, 180, 183, 183, 194, 212, 227, 227, 246, 246, 247, 271, 271, 275, 275, 284, 330, 330, 345, 345, 391, 391, 409, 419, 421, 421, 428, 434, 438, 507, 507, 558, 558, 559, 559, 687, 687, 690, 694, 694, 767, 807, 862, 866]}}, "density_of_states": {"bin_width_cm-1": 50, "percent_of_modes": [1, 13, 17, 11, 7, 9, 8, 5, 8, 4, 1, 3, 2, 3, 1, 4, 1, 2]}, "mean_frequency_cm-1": 310, "mean_frequency_by_element_cm-1": {"Ba": 109, "Ta": 180, "O": 411}, "debye_temperature_of_the_mean_frequency_K": 594, "widest_gap_cm-1": 33, "branch_groups": [{"branches": 57, "range_cm-1": [0, 457], "kinetic_energy_percent": {"O": 54, "Ba": 26, "Ta": 20}}, {"branches": 13, "range_cm-1": [468, 810], "kinetic_energy_percent": {"O": 96}}, {"branches": 2, "range_cm-1": [843, 867], "kinetic_energy_percent": {"O": 98}}], "zero_point_energy_meV_per_atom": 57.6, "vibrational_free_energy_meV_per_atom": {"50 K": 57, "100 K": 55, "200 K": 42, "298 K": 21, "600 K": -81, "1000 K": -272}, "vibrational_entropy_J_per_K_mol_atoms": {"50 K": 2.2, "100 K": 7.3, "200 K": 16.8, "298 K": 24.2, "600 K": 39.6, "1000 K": 51.8}, "isochoric_heat_capacity_J_per_K_mol_atoms": {"50 K": 4.6, "100 K": 10.4, "200 K": 16.9, "298 K": 20.1, "600 K": 23.4, "1000 K": 24.4}, "isochoric_specific_heat_at_298_K_J_per_g_K": 0.292, "mean_on_site_force_constant_N_per_m": {"Ba": 113, "Ta": 545, "O": 198}, "rms_displacement_along_one_axis_at_298_K_Å": {"Ba": 0.08, "Ta": 0.058, "O": 0.088}, "rms_displacement_along_one_axis_at_0_K_Å": {"Ba": 0.036, "Ta": 0.027, "O": 0.058}, "rms_displacement_by_axis_at_298_K_Å": {"Ba": {"c": 0.08, "perpendicular to c": 0.081}, "Ta": {"c": 0.056, "perpendicular to c": 0.059}, "O": {"c": 0.085, "perpendicular to c": 0.089}}}, "ground_state": {"method": "r²SCAN", "program": "dft", "energy_above_hull_meV_per_atom": 0, "magnetic_order": "none"}, "notes_on_the_results": {"notes": ["The zone's boundary is listed only where a wave doubles the cell. The softest mode there has 47% of its kinetic energy on Ta, 35% on Ba and 18% on O, and moves the atoms mostly perpendicular to c."]}, "run_times": {"this_property": ["r²SCAN single point, 23 runs (24 atoms, 32 k-points): 13 to 29 s each on 4 vCPUs (AMD EPYC), summing to 9.4 min.", "r²SCAN single point, 55 runs (48 atoms, 16 k-points): 13 to 26 s each on 16 vCPUs (AMD EPYC), summing to 15 min.", "r²SCAN DFPT permittivity and Born charges with their ground state (24 atoms, 36 k-points, further k-points of its own for the field's response): 17 s on 16 vCPUs (AMD EPYC).", "phonopy, phonon spectrum and thermal properties from given force constants (24 atoms): 5 s on 4 vCPUs (AMD EPYC).", "phonopy, phonon density of states from given force constants (24 atoms): 3 s on 4 vCPUs (AMD EPYC).", "phonopy, phonon dispersion from given force constants (24 atoms): 1 s on 4 vCPUs (AMD EPYC).", "Together these used 4.8 vCPU-hours."]}}